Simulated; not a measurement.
{"formula": "YMnCl6", "space_group": "C2", "property": "Bader charges", "method": {"name": "r²SCAN+U+rVV10 (U = 1.7 eV on Mn), with Bader's analysis of the density", "program": "our DFT code", "known_error": "In our tests on over 100 crystals, our DFT code's and VASP's mean charges of an element differed by 0.01 e in the median, and by about 0.3 e at most, in perchlorates, where our DFT code's match a calculation with all the electrons."}, "notes": ["Sites are numbered by element in the order of the structure's list, and are given only where an element's atoms differ by 0.05 e or more.", "A Bader charge is not an oxidation state: in a salt it's usually smaller, and in an alloy it also counts how the atoms share the space.", "Our own script averages the atoms' charges, and gives any maximum of the density on a bond between two like atoms of a non-metal or metalloid to those atoms.", "The remaining notes are on the crystal's structure and ground state.", "In our tests on five chlorides and bromides, the gap in r²SCAN with a U was up to 1.5 eV too narrow.", "r²SCAN+U+rVV10 can choose the wrong magnetic order, or give one to a crystal that really has none."], "caution": "The crystal's structure or ground state is in some doubt; see the notes after the results.", "values": {"mean_charges_e": {"Y": 2.18, "Mn": 1.61, "Cl": -0.63}, "charges_of_unlike_sites_e": {"Cl1": -0.57, "Cl2": -0.66, "Cl3": -0.66}, "mean_basin_volumes_Å3": {"Y": 13.9, "Mn": 9.5, "Cl": 30.8}}, "structure": {"cell": {"a": 6.322, "b": 11.404, "c": 6.097, "beta": 108.21}, "sites": [["Y", "2a", 0, 0, 0], ["Mn", "2a", 0, 0.3239, 0], ["Cl", "4c", 0.2275, 0.326, 0.7728], ["Cl", "4c", 0.2283, 0.169, 0.2505], ["Cl", "4c", 0.2362, 0.4729, 0.2521]], "relaxed_in": "r²SCAN+U+rVV10 (U = 1.7 eV on Mn)", "starting_structure": "a calculated one from the Open Quantum Materials Database"}, "ground_state": {"method": "r²SCAN+U+rVV10", "program": "our DFT code", "energy_above_hull_meV_per_atom": 41, "magnetic_order": "ferromagnetic", "kind_of_order_is_decided_in_this_method": false}, "notes_on_the_results": {"notes": ["The remaining notes are on the crystal's structure and ground state.", "The magnetic order is undecided, since the lowest states are too close to rank with confidence.", "The gap depends on the order: in r²SCAN+U+rVV10 and on the same k-points, another state, with opposed spins and no net moment, has a gap that is 0.13 eV wider."]}, "run_times": {"this_property": ["Our DFT code, r²SCAN+U+rVV10 single point with Bader charges (8 atoms, 192 k-points, spin-polarised): 37 s on 16 vCPUs (Intel Xeon)."]}}